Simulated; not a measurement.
{"formula": "HgZnTe2", "space_group": "Pna2_1", "property": "refractive index and optical absorption", "method": {"name": "r²SCAN+rVV10 by independent particles, moved to HSE06's gap, without excitons, local fields, phonons or spin–orbit coupling", "program": "dft", "known_error": "In our tests on 54 crystals with direct gaps over 1.2 eV, it missed the refractive index measured below the gap by 3% on average, while Abbe numbers were about a quarter too high, and absorption near the edge was often only half the measured."}, "notes": ["If p, d or f levels of Hg and Te form a band edge, spin–orbit coupling mixes them, which can shrink the spread between polarisations.", "The onsets share the error of HSE06's gap. In our tests on 150 semiconductors to which it gave 1 to 4 eV, HSE06 missed the measured gap by 0.3 eV on average, and was up to about 1 eV too narrow in ionic ones.", "The remaining notes are on the crystal's structure and ground state.", "The ground state's two gaps alone don't show whether spin–orbit coupling has inverted the bands.", "Without spin–orbit coupling, a narrow gap in r²SCAN+rVV10 of a compound of Sb, Te, Hg or Tl can be too wide as well as too narrow.", "With spin–orbit coupling a gap in r²SCAN+rVV10 is usually too narrow, unless the bands are inverted, so it needn't be nearer the real one than the gap without."], "caution": "Some of these results are doubtful; see the notes after them.", "values": {"refractive_index_at_long_wavelengths": 3.0, "electronic_permittivity": 9.02, "refractive_index_at_589_nm": 3.35, "refractive_index_at_589_nm_by_polarisation": {"along a": 3.3, "along b": 3.37, "along c": 3.36}, "birefringence_at_long_wavelengths": 0.04, "birefringence_at_589_nm": 0.068, "abbe_number": null, "onset_of_direct_absorption_at_1_per_μm_eV": 1.16, "onset_above_band_gap_eV": 0.07, "onset_of_direct_absorption_at_10_per_μm_eV": 2.52, "direct_absorption_at_589_nm_per_μm": 6.6, "efficiency_of_an_ideal_solar_cell_0.5_μm_thick_by_direct_absorption_percent": 30.3}, "structure": {"cell": {"a": 7.673, "b": 8.883, "c": 7.317}, "sites": [["Hg", "4a", 0.0865, 0.1242, 0], ["Zn", "4a", 0.079, 0.6255, 0.0032], ["Te", "4a", 0.0714, 0.6139, 0.6428], ["Te", "4a", 0.0948, 0.1362, 0.6148]], "relaxed_in": "r²SCAN+rVV10", "starting_structure": "a calculated one from the Alexandria database"}, "ground_state": {"method": "r²SCAN+rVV10", "program": "dft", "energy_above_hull_meV_per_atom": 8, "magnetic_order": "none"}, "notes_on_the_results": {"notes": ["Every transition is moved up by 0.45 eV, which makes the least direct gap 1.09 eV, as in HSE06. That is also its band gap.", "The transition across r²SCAN+rVV10's least direct gap, at Γ, is allowed: its Kane energy 2|p|²/m is 7.68 eV, as a mean over polarisations (11 along a, 12 along b and 0.00 along c). That is summed over the 2 transitions within about 0.03 eV of the lowest. Another strong transition lies only 0.12 eV higher, and isn't counted.", "Some polarisation reaches 1 per μm at 1.13 eV, and at 1.24 eV all of them do, a spread of 0.11 eV. By axis, it is first reached at 1.13 eV along a, 1.13 eV along b and 1.24 eV along c.", "Up to 8 eV, the mean ε₂, smoothed by 0.1 eV, has peaks of 12 at 3.4 eV and 13 at 6.0 eV.", "Light of 589 nm lies above the direct gap, so the index there is the real part of a complex one, which we haven't tested and which can change fast with the wavelength. The mean index rises by 0.3783 from 656 to 486 nm, for an Abbe number of 6.2, which doesn't count, since the crystal absorbs at or near those wavelengths.", "Sunlight (AM1.5G) offers 44.4 mA/cm² above the band gap of 1.09 eV, of which a film 500 nm thick on a mirror, with no reflection at its front, absorbs 41.3. With only the radiative loss of a perfect absorber with that gap, a film's efficiency would be 30.3%.", "Spin–orbit coupling, which is left out, narrows the least direct gap by 0.31 eV, and may move the onsets by as much. The absorption at 589 nm could then be much stronger. A solar cell's efficiency could be far from this one.", "The remaining notes are on the crystal's structure and ground state.", "Another structure of this formula, one built by analogy in space group I-42d, lies 5 meV per atom below the crystal."]}, "run_times": {"this_property": ["HSE06 single point with band energies (16 atoms, 36 k-points, bands at 1 k-point): 27 s on 32 vCPUs (AMD EPYC).", "r²SCAN+rVV10 single point with independent-particle optics (16 atoms, 72 k-points, 36-point k-mesh for the optics, 215 bands, k·p interpolation between the k-points): 3.8 min on 4 vCPUs (AMD EPYC).", "r²SCAN+rVV10 single point with independent-particle optics (16 atoms, 72 k-points, 1 k-point for the optics, 26 empty bands): 37 s on 16 vCPUs (AMD EPYC).", "Together these used 39 vCPU-minutes."]}}